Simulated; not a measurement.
{"step": "TiBr4* + Si* → TiBr3* + SiBr*", "face": "C49-TiSi₂(021)", "about": "Part of a network of reactions for the thermal atomic layer deposition of TiSi2 on itself. The slab was cut from the crystal at rev-vdW-DF2's lattice (a = 3.537, b = 13.585, c = 3.572 Å), and is 8.6 Å thick, with its lowest 56% of atoms held and Si outermost. In rev-vdW-DF2 it had the lowest surface energy, by only 0.1%, of 34 endings of 9 low-index faces that aren't polar, each in its smallest cell, at chemical potentials midway between those of the film's equilibria with its two neighbouring solids. In rev-vdW-DF2's tests of this slab with Cl, CO and an adatom, a finer k-mesh than the energies' moved an energy of adsorption by up to 0.010 eV (0.7%), a wider cell (where the site was the same) by 0.01 eV (0.8%), and more held layers by 0.04 eV (3.3%), where the percentages are of those energies' mean size. By rev-vdW-DF2's static energies this ending would take up more Si even at the film's Si-poor limit, so a lone fragment here binds to a face that would probably be partly covered. The solid TiSi2 of a cycle's reactions is the usual form, against which this one's static energy is -0.015 eV an atom in rev-vdW-DF2. The film is taken to be this form of the crystal, though it may grow in another, or be amorphous.", "method": "Plane-wave PAW DFT in our DFT code. rev-vdW-DF2 made the structures and vibrations, from starts that learned potentials proposed, and r²SCAN+rVV10, optB88-vdW and RPBE are single points on those structures. optB88-vdW is close kin to rev-vdW-DF2, so their agreement shows little, and RPBE has no dispersion, so it binds large fragments too weakly. A star marks what is adsorbed. Each fragment is alone in its cell on a clean face, where a film that grows is crowded and rough. Energies are electronic, with no zero-point energy unless they say so. The slab is Ti30Si60, with its lowest 50 atoms held, in a cell of 1.36 nm² by 27.5 Å, with a dipole correction. Its k-mesh is 2×2 shifted for structures and 3×3 for energies, which are extrapolated from a Gaussian smearing of 0.2 eV. Each energy had a search for lower electronic states. rev-vdW-DF2's also tested for a magnet, and the other methods have spin only where it found one. Wavenumbers are with the slab held still, so by the reduced mass the stretch of a bond to one of its atoms is too low, by up to about half where that atom is much the lighter. Reactants and products are each at their lowest found, and apart, from runs that aren't among those timed here. For a metal complex that any cycle doses, a whole silane, H2, O2, O3 and N2O, that is only among the forms in which it lands from the gas. Atoms count as bonded within 1.22 times the sum of their covalent radii plus 0.1 Å, and hollows of different stacking aren't told apart.", "search": "The learned potential PET-MAD began 36 scans and 80 guesses with the bonds half made, and refined the lowest, which it also tried at 24 other places. Another learned potential climbed from 32 copies of the lowest tops. DFT tried 2 of the lowest paths, and a lower one may exist. Moves between sites and conformers are taken to be faster than the step. One calculator jumped between all these structures, which is the likely cause of any warning on its trajectory's energy.", "known_errors": ["Against 15 barriers of small molecules on Ru, Rh, Ir and NiAl, derived from measurements (three are those of functionals that match molecular beams, one of them RPBE), the mean absolute error was 0.41 eV (46% of the mean size) in rev-vdW-DF2, 0.50 (55%) in r²SCAN+rVV10, 0.35 (39%) in optB88-vdW and 0.16 (18%) in RPBE. On average rev-vdW-DF2 put the 7 from the gas 0.56 eV (77%) too low, the 5 splittings on the surface 0.29 eV (31%) too low and the 3 recombinations 0.28 eV (22%) too high. In rev-vdW-DF2, 29 differences between them of over 0.2 eV (0.87 on average) were 58% off, and 86% had the right sign. So rev-vdW-DF2 missed our pass mark (0.2 eV and 25%, with differences under 50% off and 85% right in sign). RPBE met it. Trends between faces are barely tested. No measured case had a halogen, a precursor or a large ligand, or was on Mo or a silicide.", "In all 26 whole reactions that were checked against tabulated enthalpies (of metal halides, carbonyls and RuO₄), all four methods put the way from the gaseous precursor to the film too far uphill, by a mean 1.6 to 1.9 eV a molecule (47% to 57% of the mean size). Their spread doesn't show this error, and how it's shared among the steps is unknown.", "A random 162 steps were searched again on PET-MAD alone, about three times as hard and from another seed. In rev-vdW-DF2 its top was over 0.1 eV lower (about 14% of a typical barrier) in 24, and that much higher in 11. Only 10 of the lower ones were converged saddles that lead to the products, and those were at most 0.5 eV lower.", "As a test of the program alone, VASP made r²SCAN+rVV10 single points on the same structures for 1099 steps of smaller fragments without spin. Its barriers differed from our DFT code's by a mean 0.004 eV (0.6% of their mean size), and by at most 0.03."], "outcome": "On the lowest proposed path DFT couldn't converge this step's saddle, so the barrier is only an estimate, which may be too high or too low. The top is no stationary point: DFT relaxed it with its reacting coordinates held where PET-MAD's path was highest, and with springs on any other bond within the adsorbate that was about to part. ", "reaction_energy_eV": {"rev-vdW-DF2": -1.34, "r²SCAN+rVV10": -1.47, "optB88-vdW": -1.14, "RPBE": -0.56, "range": "0.91 eV, 81% of their mean size (0.33 eV without RPBE)", "signs": "agree"}, "in_rev-vdW-DF2": {"apart": {"TiBr4*": "no bond to the slab", "Si*": "Si to 2 Si and 2 Ti", "TiBr3*": "Ti to 2 Si and 2 Ti; Br to 2 Ti (×2)", "SiBr*": "Si to 4 Si and 2 Ti"}, "at_the_top": {"bonds_to_the_slab_Å": {"Si6–Si(s)": [2.46, 2.46, 2.59], "Si6–Ti(s)": [2.7, 2.7]}, "own_bonds_Å": {"Ti1–Br2": 2.34, "Ti1–Br3": 2.35, "Ti1–Br4": 2.38, "Ti1–Br5": 2.35}, "bader_charge_e": -0.28, "bader_charges_e": {"Ti1": 1.71, "Br2": -0.45, "Br3": -0.48, "Br4": -0.48, "Br5": -0.48, "Si6": -0.1}, "work_function_eV": {"clean": 4.95, "with_it": 5.0}, "d_band_centre_of_the_bonded_atoms_when_clean_eV": 1.01, "largest_move_of_a_slab_atom_Å": 0.14, "wavenumbers_cm-1": "12i 8 14 16 28 32 63 65 78 84 85 143 199 212 238 346 356 359", "structure_Å": "Ti1 0.00 0.00 3.69; Br2 0.25 0.24 6.00; Br3 2.12 -0.49 2.81; Br4 -1.54 -1.78 3.41; Br5 -0.80 2.04 2.85; Si6 -2.40 -2.71 0.56; Si(s) -2.80 -3.17 -1.95; Ti(s) -0.26 -2.94 -1.07; Ti(s) -2.93 -0.62 -1.07; Si(s) -1.98 -4.95 -0.37; Si(s) -4.68 -2.61 -0.36"}}, "notes": ["TiBr4* is taken as it lands from the gas, with no full bond from its Ti to the slab. A form with one may be much lower, and may be the one in which it lands on another face."], "doubts": ["Some of these results are doubtful; see the notes after them."], "notes_on_the_results": {"doubts": ["TiBr3* moves an atom of the slab by 1.33 Å, so it doesn't simply lie on the face as that was cut."]}, "run_times": ["a search for a fragment's poses with the learned potential PET-MAD (95 atoms): 540 s on 16 vCPUs (AMD EPYC).", "a search for a step's saddles with the learned potential PET-MAD (96 atoms): 3,844 s on 16 vCPUs (Intel Xeon).", "rev-vdW-DF2 search for a saddle and its ends in our DFT code, with the learned potential PET-MAD choosing the steps (96 atoms): 920 s on 16 vCPUs (AMD EPYC).", "rev-vdW-DF2 relaxation of a slab in our DFT code (90 atoms): 52 s on 16 vCPUs (Intel Xeon).", "rev-vdW-DF2 single point on a slab in our DFT code, with a search for lower electronic states, 3 runs (90 to 96 atoms): 22 to 345 s each on 16 vCPUs (AMD EPYC).", "r²SCAN+rVV10 single point on a slab in our DFT code, with a search for lower electronic states, 2 runs (90 to 96 atoms): 124 to 293 s each on 16 vCPUs (AMD EPYC, Intel Xeon).", "optB88-vdW single point on a slab in our DFT code, with a search for lower electronic states, 2 runs (90 to 96 atoms): 68 to 127 s each on 16 vCPUs (Intel Xeon).", "RPBE single point on a slab in our DFT code, with a search for lower electronic states, 2 runs (90 to 96 atoms): 38 s each on 16 vCPUs (AMD EPYC).", "searches for saddles and their ends with a learned potential, and not DFT (96 atoms): 18 s on one shared H100.", "rev-vdW-DF2 force constants of an adsorbate by finite differences in our DFT code (96 atoms): 785 s on 16 vCPUs (Intel Xeon)."]}